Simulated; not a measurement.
{"series": "The cleavage of C54 TiSi2", "what_changes": "the plane", "about": "These values are gathered from the members' own records, and the series may have further members that aren't given here. A pair of members is compared in the methods that have both. The methods disagree on it if two put it in opposite orders, each by more than any stated margin, and it's otherwise too close to tell if one is within that margin. Signs are counted likewise. A percentage is null where the mean size is within the margin. Agreement between methods doesn't show that they're right.", "quantities": [{"quantity": "the lowest relaxed work of separation, in J/m²", "methods_and_checks": ["The work of separation is the energy to part the crystal at a cut, per unit area, and so is the sum of the two new faces' energies. The rigid one moves the two sides apart with no atom relaxed, and the traction is its slope with the opening. r²SCAN relaxed a member in VASP 6.6.1 (a patched build), and any other functional is a single point on its structures, strained to its own lattice but for HSE06 and r²SCAN+rVV10. The main method missed its check against published measurements, most of them taken from abstracts or at second hand: Griffith's toughness was off by 64% (1.3 MPa√m) at the median of 12 measured planes of metallic crystals, and too low in 9, as plastic flow adds to the real one, and the order was right in 60% of the pairs whose measurements differ by over 30%. The plane of lowest toughness was one that is seen to cleave most readily in 36 of 47 crystals."], "members": [{"member": "(0 0 1)", "r2SCAN": 4.01, "PBEsol": 4.28, "RPBE": 3.5, "r2SCAN+rVV10": 4.49}, {"member": "(1 0 0)", "note": "From either of two starts, a single point for PBEsol's value kept under half the moments of the state that it repeats, so it may be another magnetic state's. r²SCAN gave the host's atoms at the faces moments of up to 0.28 μB, though the crystal isn't a magnet. It tends to overstate metals' magnetism.", "r2SCAN": 3.83, "PBEsol": 4.43, "RPBE": 3.43, "r2SCAN+rVV10": 4.32}, {"member": "(1 1 1)", "note": "From either of two starts, a single point for PBEsol's value kept under half the moments of the state that it repeats, so it may be another magnetic state's. From either of two starts, a single point for RPBE's value kept under half the moments of the state that it repeats, so it may be another magnetic state's. r²SCAN gave the host's atoms at the faces moments of up to 0.3 μB, though the crystal isn't a magnet. It tends to overstate metals' magnetism.", "r2SCAN": 3.24, "PBEsol": 3.79, "RPBE": 2.87, "r2SCAN+rVV10": 3.74}, {"member": "(1 0 1)", "note": "No wider cell was searched.", "r2SCAN": 3.98, "PBEsol": 4.55, "RPBE": 3.52, "r2SCAN+rVV10": 4.48}, {"member": "(0 1 0)", "note": "No wider cell was searched.", "r2SCAN": 4.3, "PBEsol": 4.74, "RPBE": 3.79, "r2SCAN+rVV10": 4.79}, {"member": "(0 1 1)", "note": "No wider cell was searched. From either of two starts, a single point for PBEsol's value kept under half the moments of the state that it repeats, so it may be another magnetic state's. From either of two starts, a single point for RPBE's value kept under half the moments of the state that it repeats, so it may be another magnetic state's. r²SCAN gave the host's atoms at the faces moments of up to 0.22 μB, though the crystal isn't a magnet. It tends to overstate metals' magnetism.", "r2SCAN": 3.88, "PBEsol": 4.22, "RPBE": 3.38, "r2SCAN+rVV10": 4.35}, {"member": "(1 1 0)", "note": "No wider cell was searched. From either of two starts, a single point for PBEsol's value kept under half the moments of the state that it repeats, so it may be another magnetic state's. From either of two starts, a single point for RPBE's value kept under half the moments of the state that it repeats, so it may be another magnetic state's. r²SCAN gave the host's atoms at the faces moments of up to 0.28 μB, though the crystal isn't a magnet. It tends to overstate metals' magnetism.", "r2SCAN": 3.78, "PBEsol": 4.34, "RPBE": 3.36, "r2SCAN+rVV10": 4.28}], "agreement": {"margin": 0.03, "all methods": {"on_each_member's_sign": {"agree": 7, "disagree": 0}, "on_each_pair's_order": {"agree": 16, "disagree": 4, "too_close_to_tell": 1}}, "PBEsol against r2SCAN": {"on_each_member's_sign": {"agree": 7, "disagree": 0}, "on_each_pair's_order": {"agree": 16, "disagree": 4, "too_close_to_tell": 1}, "mean_difference": 0.476, "mean_absolute_difference_as_percent_of_the_mean_size": 12.3, "mean_absolute_difference_in_changes_between_members_as_percent_of_their_mean_size": 41.4}, "RPBE against r2SCAN": {"on_each_member's_sign": {"agree": 7, "disagree": 0}, "on_each_pair's_order": {"agree": 18, "disagree": 1, "too_close_to_tell": 2}, "mean_difference": -0.453, "mean_absolute_difference_as_percent_of_the_mean_size": 11.7, "mean_absolute_difference_in_changes_between_members_as_percent_of_their_mean_size": 19.0}, "r2SCAN+rVV10 against r2SCAN": {"on_each_member's_sign": {"agree": 7, "disagree": 0}, "on_each_pair's_order": {"agree": 19, "disagree": 0, "too_close_to_tell": 2}, "mean_difference": 0.49, "mean_absolute_difference_as_percent_of_the_mean_size": 12.7, "mean_absolute_difference_in_changes_between_members_as_percent_of_their_mean_size": 3.7}}}, {"quantity": "the rigid work of separation, in J/m²", "methods_and_checks": ["The work of separation is the energy to part the crystal at a cut, per unit area, and so is the sum of the two new faces' energies. The rigid one moves the two sides apart with no atom relaxed, and the traction is its slope with the opening. r²SCAN relaxed a member in VASP 6.6.1 (a patched build), and any other functional is a single point on its structures, strained to its own lattice but for HSE06 and r²SCAN+rVV10. The main method missed its check against published measurements, most of them taken from abstracts or at second hand: Griffith's toughness was off by 64% (1.3 MPa√m) at the median of 12 measured planes of metallic crystals, and too low in 9, as plastic flow adds to the real one, and the order was right in 60% of the pairs whose measurements differ by over 30%. The plane of lowest toughness was one that is seen to cleave most readily in 36 of 47 crystals."], "members": [{"member": "(0 0 1)", "r2SCAN": 4.06, "PBEsol": 4.29, "RPBE": 3.53, "r2SCAN+rVV10": 4.53}, {"member": "(1 0 0)", "note": "From either of two starts, a single point for PBEsol's value kept under half the moments of the state that it repeats, so it may be another magnetic state's. r²SCAN gave the host's atoms at the faces moments of up to 0.28 μB, though the crystal isn't a magnet. It tends to overstate metals' magnetism.", "r2SCAN": 4.15, "PBEsol": 4.62, "RPBE": 3.65, "r2SCAN+rVV10": 4.63}, {"member": "(1 1 1)", "note": "From either of two starts, a single point for PBEsol's value kept under half the moments of the state that it repeats, so it may be another magnetic state's. From either of two starts, a single point for RPBE's value kept under half the moments of the state that it repeats, so it may be another magnetic state's. r²SCAN gave the host's atoms at the faces moments of up to 0.3 μB, though the crystal isn't a magnet. It tends to overstate metals' magnetism.", "r2SCAN": 4.38, "PBEsol": 4.76, "RPBE": 3.83, "r2SCAN+rVV10": 4.86}, {"member": "(1 0 1)", "note": "No wider cell was searched.", "r2SCAN": 4.28, "PBEsol": 4.65, "RPBE": 3.74, "r2SCAN+rVV10": 4.75}, {"member": "(0 1 0)", "note": "No wider cell was searched.", "r2SCAN": 4.58, "PBEsol": 4.93, "RPBE": 4.01, "r2SCAN+rVV10": 5.07}, {"member": "(0 1 1)", "note": "No wider cell was searched. From either of two starts, a single point for PBEsol's value kept under half the moments of the state that it repeats, so it may be another magnetic state's. From either of two starts, a single point for RPBE's value kept under half the moments of the state that it repeats, so it may be another magnetic state's. r²SCAN gave the host's atoms at the faces moments of up to 0.22 μB, though the crystal isn't a magnet. It tends to overstate metals' magnetism.", "r2SCAN": 4.18, "PBEsol": 4.47, "RPBE": 3.63, "r2SCAN+rVV10": 4.65}, {"member": "(1 1 0)", "note": "No wider cell was searched. From either of two starts, a single point for PBEsol's value kept under half the moments of the state that it repeats, so it may be another magnetic state's. From either of two starts, a single point for RPBE's value kept under half the moments of the state that it repeats, so it may be another magnetic state's. r²SCAN gave the host's atoms at the faces moments of up to 0.28 μB, though the crystal isn't a magnet. It tends to overstate metals' magnetism.", "r2SCAN": 4.93, "PBEsol": 5.24, "RPBE": 4.31, "r2SCAN+rVV10": 5.41}], "agreement": {"margin": 0.03, "all methods": {"on_each_member's_sign": {"agree": 7, "disagree": 0}, "on_each_pair's_order": {"agree": 19, "disagree": 0, "too_close_to_tell": 2}}, "PBEsol against r2SCAN": {"on_each_member's_sign": {"agree": 7, "disagree": 0}, "on_each_pair's_order": {"agree": 19, "disagree": 0, "too_close_to_tell": 2}, "mean_difference": 0.343, "mean_absolute_difference_as_percent_of_the_mean_size": 7.9, "mean_absolute_difference_in_changes_between_members_as_percent_of_their_mean_size": 26.2}, "RPBE against r2SCAN": {"on_each_member's_sign": {"agree": 7, "disagree": 0}, "on_each_pair's_order": {"agree": 20, "disagree": 0, "too_close_to_tell": 1}, "mean_difference": -0.551, "mean_absolute_difference_as_percent_of_the_mean_size": 12.6, "mean_absolute_difference_in_changes_between_members_as_percent_of_their_mean_size": 12.3}, "r2SCAN+rVV10 against r2SCAN": {"on_each_member's_sign": {"agree": 7, "disagree": 0}, "on_each_pair's_order": {"agree": 20, "disagree": 0, "too_close_to_tell": 1}, "mean_difference": 0.477, "mean_absolute_difference_as_percent_of_the_mean_size": 10.9, "mean_absolute_difference_in_changes_between_members_as_percent_of_their_mean_size": 2.5}}}, {"quantity": "the peak of the rigid traction, in GPa", "methods_and_checks": ["The work of separation is the energy to part the crystal at a cut, per unit area, and so is the sum of the two new faces' energies. The rigid one moves the two sides apart with no atom relaxed, and the traction is its slope with the opening. r²SCAN relaxed a member in VASP 6.6.1 (a patched build), and any other functional is a single point on its structures, strained to its own lattice but for HSE06 and r²SCAN+rVV10. The main method missed its check against published measurements, most of them taken from abstracts or at second hand: Griffith's toughness was off by 64% (1.3 MPa√m) at the median of 12 measured planes of metallic crystals, and too low in 9, as plastic flow adds to the real one, and the order was right in 60% of the pairs whose measurements differ by over 30%. The plane of lowest toughness was one that is seen to cleave most readily in 36 of 47 crystals."], "members": [{"member": "(0 0 1)", "r2SCAN": 35.7, "PBEsol": 36.6, "RPBE": 32.2, "r2SCAN+rVV10": 36.6}, {"member": "(1 0 0)", "note": "From either of two starts, a single point for PBEsol's value kept under half the moments of the state that it repeats, so it may be another magnetic state's. r²SCAN gave the host's atoms at the faces moments of up to 0.28 μB, though the crystal isn't a magnet. It tends to overstate metals' magnetism.", "r2SCAN": 26.2, "PBEsol": 28.8, "RPBE": 24.6, "r2SCAN+rVV10": 27.2}, {"member": "(1 1 1)", "note": "From either of two starts, a single point for PBEsol's value kept under half the moments of the state that it repeats, so it may be another magnetic state's. From either of two starts, a single point for RPBE's value kept under half the moments of the state that it repeats, so it may be another magnetic state's. r²SCAN gave the host's atoms at the faces moments of up to 0.3 μB, though the crystal isn't a magnet. It tends to overstate metals' magnetism.", "r2SCAN": 29.1, "PBEsol": 30.7, "RPBE": 26.5, "r2SCAN+rVV10": 30.0}, {"member": "(1 0 1)", "note": "No wider cell was searched.", "r2SCAN": 31.8, "PBEsol": 33.0, "RPBE": 28.8, "r2SCAN+rVV10": 32.7}, {"member": "(0 1 0)", "note": "No wider cell was searched.", "r2SCAN": 32.7, "PBEsol": 33.9, "RPBE": 29.5, "r2SCAN+rVV10": 33.6}, {"member": "(0 1 1)", "note": "No wider cell was searched. From either of two starts, a single point for PBEsol's value kept under half the moments of the state that it repeats, so it may be another magnetic state's. From either of two starts, a single point for RPBE's value kept under half the moments of the state that it repeats, so it may be another magnetic state's. r²SCAN gave the host's atoms at the faces moments of up to 0.22 μB, though the crystal isn't a magnet. It tends to overstate metals' magnetism.", "r2SCAN": 31.5, "PBEsol": 32.8, "RPBE": 28.5, "r2SCAN+rVV10": 32.4}, {"member": "(1 1 0)", "note": "No wider cell was searched. From either of two starts, a single point for PBEsol's value kept under half the moments of the state that it repeats, so it may be another magnetic state's. From either of two starts, a single point for RPBE's value kept under half the moments of the state that it repeats, so it may be another magnetic state's. r²SCAN gave the host's atoms at the faces moments of up to 0.28 μB, though the crystal isn't a magnet. It tends to overstate metals' magnetism.", "r2SCAN": 30.9, "PBEsol": 32.5, "RPBE": 28.1, "r2SCAN+rVV10": 31.9}], "agreement": {"margin": 0.3, "all methods": {"on_each_member's_sign": {"agree": 7, "disagree": 0}, "on_each_pair's_order": {"agree": 19, "disagree": 0, "too_close_to_tell": 2}}, "PBEsol against r2SCAN": {"on_each_member's_sign": {"agree": 7, "disagree": 0}, "on_each_pair's_order": {"agree": 19, "disagree": 0, "too_close_to_tell": 2}, "mean_difference": 1.49, "mean_absolute_difference_as_percent_of_the_mean_size": 4.8, "mean_absolute_difference_in_changes_between_members_as_percent_of_their_mean_size": 17.2}, "RPBE against r2SCAN": {"on_each_member's_sign": {"agree": 7, "disagree": 0}, "on_each_pair's_order": {"agree": 20, "disagree": 0, "too_close_to_tell": 1}, "mean_difference": -2.81, "mean_absolute_difference_as_percent_of_the_mean_size": 9.0, "mean_absolute_difference_in_changes_between_members_as_percent_of_their_mean_size": 19.4}, "r2SCAN+rVV10 against r2SCAN": {"on_each_member's_sign": {"agree": 7, "disagree": 0}, "on_each_pair's_order": {"agree": 20, "disagree": 0, "too_close_to_tell": 1}, "mean_difference": 0.929, "mean_absolute_difference_as_percent_of_the_mean_size": 3.0, "mean_absolute_difference_in_changes_between_members_as_percent_of_their_mean_size": 1.4}}}, {"quantity": "Griffith's toughness at its least, in MPa√m", "methods_and_checks": ["The work of separation is the energy to part the crystal at a cut, per unit area, and so is the sum of the two new faces' energies. The rigid one moves the two sides apart with no atom relaxed, and the traction is its slope with the opening. r²SCAN relaxed a member in VASP 6.6.1 (a patched build), and any other functional is a single point on its structures, strained to its own lattice but for HSE06 and r²SCAN+rVV10. The main method missed its check against published measurements, most of them taken from abstracts or at second hand: Griffith's toughness was off by 64% (1.3 MPa√m) at the median of 12 measured planes of metallic crystals, and too low in 9, as plastic flow adds to the real one, and the order was right in 60% of the pairs whose measurements differ by over 30%. The plane of lowest toughness was one that is seen to cleave most readily in 36 of 47 crystals."], "members": [{"member": "(0 0 1)", "r2SCAN": 1.12}, {"member": "(1 0 0)", "note": "From either of two starts, a single point for PBEsol's value kept under half the moments of the state that it repeats, so it may be another magnetic state's. r²SCAN gave the host's atoms at the faces moments of up to 0.28 μB, though the crystal isn't a magnet. It tends to overstate metals' magnetism.", "r2SCAN": 1.02}, {"member": "(1 1 1)", "note": "From either of two starts, a single point for PBEsol's value kept under half the moments of the state that it repeats, so it may be another magnetic state's. From either of two starts, a single point for RPBE's value kept under half the moments of the state that it repeats, so it may be another magnetic state's. r²SCAN gave the host's atoms at the faces moments of up to 0.3 μB, though the crystal isn't a magnet. It tends to overstate metals' magnetism.", "r2SCAN": 0.98}, {"member": "(1 0 1)", "note": "No wider cell was searched.", "r2SCAN": 1.05}, {"member": "(0 1 0)", "note": "No wider cell was searched.", "r2SCAN": 1.15}, {"member": "(0 1 1)", "note": "No wider cell was searched. From either of two starts, a single point for PBEsol's value kept under half the moments of the state that it repeats, so it may be another magnetic state's. From either of two starts, a single point for RPBE's value kept under half the moments of the state that it repeats, so it may be another magnetic state's. r²SCAN gave the host's atoms at the faces moments of up to 0.22 μB, though the crystal isn't a magnet. It tends to overstate metals' magnetism.", "r2SCAN": 1.08}, {"member": "(1 1 0)", "note": "No wider cell was searched. From either of two starts, a single point for PBEsol's value kept under half the moments of the state that it repeats, so it may be another magnetic state's. From either of two starts, a single point for RPBE's value kept under half the moments of the state that it repeats, so it may be another magnetic state's. r²SCAN gave the host's atoms at the faces moments of up to 0.28 μB, though the crystal isn't a magnet. It tends to overstate metals' magnetism.", "r2SCAN": 1.05}]}]}